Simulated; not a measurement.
{"formula": "V2MnCo3Ga2", "space_group": "Pn-3m", "property": "electric field gradients and quadrupole couplings", "method": {"name": "r²SCAN", "program": "dft", "known_error": "In our tests on 74 crystals, none a known magnet or with a U, 83 quadrupole couplings lay typically 10% from the measured ones, but small ones can be far off, and in four salts with nearly degenerate d orbitals Fe's Mössbauer splittings were mostly 1.6 to 3 times too large."}, "notes": ["The gradients are for atoms at rest. Vzz is the tensor's principal value of largest size. A coupling is the size of eQVzz/h, for the isotope's tabulated quadrupole moment Q (Stone, IAEA, INDC(NDS)-0833, 2021).", "The gradients are those of the magnetic state, whose order, uneven filling of the orbitals or slight distortion can give a site a gradient or an asymmetry that the structure's symmetry forbids. Where it makes a site's atoms differ, the largest is given. An NQR line leaves out the hyperfine field of that order, which would split it.", "The remaining notes are on the crystal's structure and ground state.", "r²SCAN puts the magnetic metals Cr, Fe and Co too low in energy beside many of their compounds, so one that has been made can seem unstable, most of all where that element is among its competing phases.", "r²SCAN can give a metal moments that are too large, or that the real one lacks, and can choose the wrong order."], "caution": "Some of these results are doubtful; see the notes after them.", "structure": {"origin_choice": 2, "cell": {"a": 5.748}, "sites": [["V", "4b", 0, 0, 0], ["Mn", "2a", 0.25, 0.25, 0.25], ["Co", "6d", 0.25, 0.75, 0.75], ["Ga", "4c", 0.5, 0.5, 0.5]], "relaxed_in": "r²SCAN", "starting_structure": "a calculated one from the Materials Project"}, "values": {"sites": {"V": {"Vzz_1e21_V_per_m2": -0.46, "asymmetry": 0.0, "isotope": "51V", "quadrupole_coupling_size_MHz": 0.573, "highest_NQR_line_MHz": 0.123}, "Mn": {"Vzz_1e21_V_per_m2": 0.0}, "Co": {"Vzz_1e21_V_per_m2": 1.32, "asymmetry": 0.0, "isotope": "59Co", "quadrupole_coupling_size_MHz": 13.4, "highest_NQR_line_MHz": 2.88}, "Ga": {"Vzz_1e21_V_per_m2": -1.91, "asymmetry": 0.0, "Vzz_axis": "along ⟨111⟩ (towards a neighbouring Mn)", "isotope": "69Ga", "quadrupole_coupling_size_MHz": 7.88, "highest_NQR_line_MHz": 3.94}}}, "ground_state": {"method": "r²SCAN", "program": "dft", "energy_above_hull_meV_per_atom": 39, "magnetic_order": "ferrimagnetic"}, "notes_on_the_results": {"notes": ["Among the atoms of Ga, Vzz lies along 4 different directions.", "By Löwdin's projections, Ga's p orbital along the axis of Vzz holds 1.00 electrons, and the two across it 0.98 each on average. These counts move charge from anions to cations, so they compare only between sites with like neighbours, and to about 0.03 electron. In our tests an imbalance of under 0.2 electron followed the gradient poorly.", "At V and Co, a coarser mesh of k-points may change the gradient by up to a quarter, or by 0.04 × 10²¹ V/m² where it is small."]}, "run_times": {"this_property": ["r²SCAN single point with electric field gradients, 2 runs (16 atoms, spin-polarised): 20 s (500 k-points) and 50 s (11×11×11 k-mesh) on 16 vCPUs.", "r²SCAN single point (16 atoms, 500 k-points, spin-polarised): 24 s on 16 vCPUs (AMD EPYC).", "Together these used 25 vCPU-minutes."]}}